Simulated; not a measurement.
{"formula": "BiGaSeO6", "space_group": "P-31c", "property": "Bader charges", "method": {"name": "r²SCAN, with Bader's analysis of the density", "program": "our DFT code", "known_error": "In our tests on over 100 crystals, our DFT code's and VASP's mean charges of an element differed by 0.01 e in the median, and by about 0.3 e at most, in perchlorates, where our DFT code's match a calculation with all the electrons."}, "notes": ["A Bader charge is not an oxidation state: in a salt it's usually smaller, and in an alloy it also counts how the atoms share the space.", "Our own script averages the atoms' charges, and gives any maximum of the density on a bond between two like atoms of a non-metal or metalloid to those atoms.", "The values leave out spin–orbit coupling.", "The remaining notes are on the crystal's structure and ground state.", "With spin–orbit coupling a gap in r²SCAN is usually too narrow, so it needn't be nearer the real one than the gap without."], "structure": {"cell": {"a": 5.015, "c": 9.937}, "sites": [["Bi", "2b", 0, 0, 0], ["Ga", "2c", "1/3", "2/3", 0.25], ["Se", "2d", "2/3", "1/3", 0.25], ["O", "12i", 0.0238, 0.3875, 0.6459]], "relaxed_in": "r²SCAN", "starting_structure": "a calculated one from the Alexandria database"}, "values": {"mean_charges_e": {"Bi": 2.13, "Ga": 2.02, "Se": 2.9, "O": -1.18}, "mean_basin_volumes_Å3": {"Bi": 17.7, "Ga": 6.9, "Se": 6.3, "O": 12.9}}, "ground_state": {"method": "r²SCAN", "program": "our DFT code", "energy_above_hull_meV_per_atom": 58, "magnetic_order": "none"}, "notes_on_the_results": {"notes": ["The remaining notes are on the crystal's structure and ground state.", "Without spin–orbit coupling, a wide gap in r²SCAN of an oxide of Bi is typically within about 10% of the measured edge of absorption."]}, "run_times": {"this_property": ["Our DFT code, r²SCAN single point with Bader charges (18 atoms, 256 k-points): 29 s on 4 vCPUs (AMD EPYC)."]}}